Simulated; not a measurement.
{"formula": "UBrCl2", "space_group": "Cmcm", "property": "magnetic ground state among collinear orders", "method": {"name": "r²SCAN+rVV10", "program": "dft", "known_error": "On compounds of Ce, Yb and the actinides in our tests, it told rightly whether a magnet has a net moment or is an antiferromagnet in 29 of 41, and gave moments to 30 of 43 that have no magnetic order. Its competing phases and elements may have used any of our builds. Put on one zero, their energies agreed within 0.13 meV per atom in nine of ten, but about one magnetic run in fifty ended in another state."}, "notes": ["The moments are spins alone, and a site's is that within a sphere whose radius is about 0.4 of its atom's shortest bond.", "The values with spin–orbit coupling rest on a further run, with no atom moved and the spins started along c. All the others leave it out. A small change in an actinide's spin doesn't show that the coupling matters little.", "A partly filled 5f shell has several states in r²SCAN, and a calculation can end in one that is up to 0.1 eV per atom above the lowest, with another gap and another ranking of the magnetic orders.", "The moments on uranium are the spins alone, without the orbital moment, which opposes the spin and is usually as large or larger. The real moments on uranium, and their order, may be quite different, or they may vanish.", "r²SCAN puts the filled 5f levels of uranium too high and the empty ones too low, so the real gap may be much wider than r²SCAN's, as it was by 1.5 to 2 eV in our tests of three dioxides.", "With spin–orbit coupling a gap in r²SCAN+rVV10 is usually too narrow, so it needn't be nearer the real one than the gap without."], "caution": "Some of these results are doubtful; see the notes after them.", "structure": {"cell": {"a": 4.255, "b": 11.141, "c": 8.639}, "sites": [["U", "4c", 0, 0.2545, 0.25], ["Br", "4c", 0, 0.5623, 0.25], ["Cl", "8f", 0, 0.1478, 0.5613]], "relaxed_in": "r²SCAN+rVV10", "starting_structure": "a calculated one from the Alexandria database"}, "values": {"magnetic_order": "antiferromagnetic", "kind_of_order_is_decided_in_this_method": true, "net_moment_μB_per_formula_unit": 0.0, "site_moments_μB": {"U": [2.74, -2.74]}, "with_spin_orbit": {"sizes_of_spin_moments_μB": {"U": 2.63}}, "without_it_on_the_same_k_points": {"sizes_of_spin_moments_μB": {"U": 2.74}}, "list_of_orders": [{"order": "the ground state's order (spins opposed in half of the U–U pairs at 4.28 Å, 1/4 at 4.83 Å and 1/4 at 5.91 Å)", "energy_meV_per_magnetic_atom": -10.1}, {"order": "spins opposed in all of the U–U pairs at 4.28 Å, half at 4.83 Å and half at 5.91 Å", "energy_meV_per_magnetic_atom": -9.4}, {"order": "parallel spins", "energy_meV_per_magnetic_atom": 0}, {"order": "spins opposed in none of the U–U pairs at 4.28 Å, half at 4.83 Å and none at 5.91 Å", "energy_meV_per_magnetic_atom": 2.4}]}, "ground_state": {"method": "r²SCAN+rVV10", "program": "dft", "energy_above_hull_meV_per_atom": 9}, "notes_on_the_results": {"notes": ["By their coarse meshes of k-points, the list's energies can be several meV off.", "The crystal's relaxation moved far from the starting structure.", "The crystal's strongest bonds, judged by their lengths, formed layers before its relaxation, and now form a three-dimensional network.", "Spins are opposed in half of the U–U pairs at 4.25 Å and in 1/4 at 4.82 Å. The spins form (111) layers 3.6 Å apart, two up and two down.", "This is the lowest state found from 17 collinear starts. The list's distances and energies, per U, are from rougher runs with fewer k-points, on the structure to which parallel spins first relaxed. With the two compared states relaxed and with the full k-points, this state lies 1.1 meV per U below parallel spins. The list leaves out further states, from +4.0 up.", "Parallel spins gain 15.8 meV per U by a distortion that changes the crystal's symmetry, to which an opposed order led, and the comparison allows for that. Much of that gain may come from another filling of the f orbitals, and not from the atoms' moves.", "In its magnetic order, a distortion shifts atoms by up to 0.03 Å, which is averaged out in the structure that is given. Before that averaging, U has 6 Cl at 2.87 to 2.96 Å.", "The ground state's band edges weren't searched for again with spin–orbit coupling, so its gap with that may be too wide."]}}